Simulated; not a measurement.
{"material": "amorphous Ca₆₀Al₄₀", "nominal_atomic_percent": {"Al": 40.0, "Ca": 60.0}, "how_its_cells_were_made": "The learned potential PET-MAD-S 1.6 cooled 6 melts of about 100 atoms (starting temperature 1400 to 1700 K) at 15 to 18 K/ps, with its pressure corrected to DFT's, to 45% of their starting temperature, and then to 300 K in a few ps. VASP, in r²SCAN at one k-point, without spin, then relaxed each glass's atoms and volume at 0 K. So fast a quench leaves more disorder than a real glass has, and the composition may really crystallise or unmix.", "cells": 6, "density": {"method": "The volume that VASP's r²SCAN gave after the learned potential's quench.", "known_error": "Against 31 measured amorphous metals it was 3% high on average, and its root-mean-square error in a change was 9%.", "g_per_cm3": 1.87}, "resistivity": {"method": "Calculated by the Kubo–Greenwood formula, in r²SCAN without spin, by our plane-wave PAW DFT code, at 500 eV on a shifted 3×3×3 mesh. The formula's delta function is broadened to a half-width of 0.1 eV at 1/e of its height. The cells' conductivities are averaged over the axes and then over the cells. The structure is VASP's relaxed one, with no thermal motion, so the temperature enters only by the Fermi function. Spin–orbit coupling, localisation beyond the cell, and a real sample's impurities, voids and surfaces are left out.", "known_error": "It narrowly missed our bar on 93 measured amorphous metals with under 40% of Mn, Fe and Co. It was about 10% low on average, and the root-mean-square error of the logarithm was 26% (32% among films), against 53% for one constant. By a split made afterwards, the 71 that are based on transition metals give 21% against 28%, with 83% of clearly different pairs in the right order, where our bar is 85%. All ten that measure over 300 µΩ cm came out at 0.4 to 0.7 of that. Only one of the 93 held nitrogen, and none was a boride or phosphide of an early transition metal.", "numerical_tests": "In tests on other cells, a 4×4×4 mesh moved seven resistivities by −2 to +7%. In PBEsol, 200 atoms moved three glasses' by about 1%, and raised a better conductor's by 19%. Our own sum on VASP's matrix elements agreed within 3% in three cells, in r²SCAN and PBEsol.", "cautions": ["Some of these results are doubtful; see the notes after them."], "at_300_k_microohm_cm": 236.0, "its_standard_error_over_the_cells": 10.0, "by_cell_microohm_cm": {"1": 238.0, "2": 272.0, "3": 199.0, "4": 244.0, "5": 252.0, "6": 226.0}, "at_other_broadenings_microohm_cm": {"0.05 eV": 248.0, "0.2 eV": 229.0, "0.4 eV": 218.0}, "notes_on_the_results": {"cautions": ["In cells 4, 5 and 6, the program found no broadening at which the conductivity is level at 300 K.", "The ten checked alloys that were calculated at over 200 µΩ cm came out at 0.5 to 1.4 of their measured values, and mostly too low."]}}, "thermal_conductivity": {"method": "The electrons' part is from the same Kubo–Greenwood sums, in r²SCAN without spin, by our plane-wave PAW DFT code. The vibrations' part is by the harmonic theory of Allen and Feldman, in r²SCAN without spin, by our plane-wave PAW DFT code. That relaxed the atoms of cells 1 and 2 again, and found the force constants by perturbation theory, at 500 eV and Γ with the levels smeared by 0.2 eV. They were interpolated to 4×4×4 wavevectors, and the theory's delta function was given a standard deviation of 0.49 meV. The structure is frozen at every temperature. Anharmonicity and the long free paths of sound waves are left out.", "known_error": "It failed our check on 17 totals from laboratories, with a root-mean-square error of the logarithm of 44%, against 42% for a guess from one resistivity for all. Without one paper's three Fe–Sn films, whose values are indirect, those are 27 and 39%. By a split made afterwards, the seven non-magnetic ones, all bulk glasses of Zr or Pd, give 9 and 15%, but are too few to judge by. The electrons' part has the resistivity's error. In five non-magnetic glasses the vibrations' part was 0.4 to 0.8 of what the measured total leaves after the Wiedemann–Franz law. Only room temperature was compared.", "total_at_300_k_w_per_m_k": 3.58, "electrons_part_at_300_k_w_per_m_k": 3.16, "their_lorenz_number_v2_per_k2": 2.49e-08, "vibrations_part_at_300_k_w_per_m_k": 0.42, "total_by_temperature_w_per_m_k": {"100 K": 1.38, "150 K": 1.95, "200 K": 2.5, "250 K": 3.04, "300 K": 3.58, "400 K": 4.65, "500 K": 5.74, "600 K": 6.85}}, "thermopower": {"method": "The same Kubo–Greenwood sums, in r²SCAN without spin, by our plane-wave PAW DFT code.", "known_error": "It isn't converged in the mesh or the broadening, and halving or doubling that flipped its sign in about a third of 270 alloys. In three papers' nine glasses, eight of them based on Ca or Ga, its sign was right, and its root-mean-square error was 4 µV/K, against 6 for guessing zero. It didn't follow their changes with composition.", "at_300_k_microvolt_per_k": 2.4, "its_standard_error_over_the_cells": 2.0, "at_other_broadenings_microvolt_per_k": {"0.05 eV": 3.2, "0.2 eV": 1.3}}, "density_of_states": {"method": "Our sums over the same levels, in r²SCAN without spin, by our plane-wave PAW DFT code, each broadened by exp(−x²/s²) with s = 0.15 eV, and counting both spins.", "known_error": "It wasn't checked against measurements. A measured Sommerfeld coefficient is larger than the bare one, by the electrons' coupling to vibrations and spins.", "at_the_fermi_level_per_ev_and_atom": 0.63, "bare_sommerfeld_coefficient_mj_per_k2_and_mole_of_atoms": 1.5, "by_depth_below_the_fermi_level_per_ev_and_atom": {"0.5 eV": 0.65, "1 eV": 0.63, "1.5 eV": 0.55, "2 eV": 0.47, "2.5 eV": 0.39, "3 eV": 0.22, "3.5 eV": 0.19, "4 eV": 0.19, "4.5 eV": 0.23, "5 eV": 0.16, "5.5 eV": 0.14, "6 eV": 0.19, "6.5 eV": 0.14, "7 eV": 0.12, "7.5 eV": 0.13, "8 eV": 0.09}}, "thermodynamics": {"method": "Our harmonic sums over the modes of cells 1 and 2, in r²SCAN without spin, by our plane-wave PAW DFT code, at constant volume and with no part for electrons or spins.", "known_error": "They weren't checked against measurements. They leave out anharmonicity, expansion, the glass transition and the configurational entropy.", "heat_capacity_j_per_g_k": {"100 K": 0.479, "150 K": 0.587, "200 K": 0.637, "250 K": 0.663, "300 K": 0.678, "400 K": 0.694, "500 K": 0.702, "600 K": 0.706}, "vibrational_entropy_at_300_k_j_per_k_and_mole_of_atoms": 36.1, "zero_point_energy_mev_per_atom": 28.8}, "run_times": ["r²SCAN ground state and Kubo–Greenwood sums in our DFT code, 6 runs (100 atoms): 314 to 395 s each on 16 vCPUs (AMD EPYC).", "r²SCAN relaxation, perturbation theory and Allen–Feldman sums in our DFT code, 2 runs (100 atoms): 2,442 to 2,718 s each on 16 vCPUs (AMD EPYC)."]}